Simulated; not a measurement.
{"formula": "Nb2O5", "space_group": "C2/c", "property": "point defect", "of": {"defect": "interstitial Li"}, "method": {"name": "HSE06 supercell at one k-point, with the atoms relaxed from where r²SCAN left them after a search in PBEsol, and corrected for its size, with r²SCAN's changes of energy in a larger supercell of 168 atoms", "program": "VASP 6.6.1, with our DFT code for the band gap and the permittivities, and pydefect 0.10.1 for the correction", "known_error": "This sort of defect wasn't checked systematically, but donors' levels deeper than 0.1 eV were 0.3 eV from measured ones on average, and anion vacancies' 0.5 eV; those tests had no larger supercell and no relaxation in the hybrid."}, "notes": ["Charges from +1 to −1 were calculated, in a supercell of 70 atoms whose images lie 9.7 Å apart. There, at one mean-value k-point, away from Γ, VASP relaxed 18 defect structures with PBEsol, and then, with r²SCAN, the best at each charge that the defect held. A relaxation stops, often at its first step in the second functional, once it is predicted to gain under 4 meV more in the first or 8 meV in the second, and that gain is counted. One that runs out of steps may have up to 50 meV left. The size correction (after Kumagai and Oba) uses a static permittivity of 17 to 58 by axis.", "Only its likeliest places were calculated, so a lower one may have been missed. Only the nearest neighbours are listed, so longer bonds may be left out.", "In such a compound of Nb, HSE06's gap may be too wide as well as too narrow, and the levels' depths err with it.", "The remaining notes are on the crystal's structure and ground state.", "In a wide-gap oxide of Ti, V, Nb, Ta, Mo or W, the gap in r²SCAN is typically 0 to 15% below the measured edge of absorption, by our tests."], "caution": "Some of these results are doubtful; see the notes after them.", "values": {"host_band_gap_eV": 4.1, "stable_charges": [1, 0], "further_charges_may_be_stable": true, "transition_levels": [{"charges": "+1/0", "above_valence_band_eV": null, "below_conduction_band_eV": null}]}, "structure": {"cell": {"a": 12.795, "b": 4.893, "c": 5.579, "beta": 104.56}, "sites": [["Nb", "8f", 0.1403, 0.2423, 0.251], ["O", "4e", 0, 0.1058, 0.25], ["O", "8f", 0.1099, 0.4453, 0.9733], ["O", "8f", 0.2055, 0.07, 0.6281]], "relaxed_in": "r²SCAN", "starting_structure": "a measured one from the Crystallography Open Database"}, "ground_state": {"method": "r²SCAN", "program": "our DFT code", "energy_above_hull_meV_per_atom": 0, "magnetic_order": "none"}, "notes_on_the_results": {"notes": ["VASP then relaxed the perfect cell and two of the defect's structures in HSE06, on the same lattice. The perfect cell's atoms moved by up to 0.05 Å, which gained 0.19 eV, and the defect's structures were given the same moves beforehand. The valence-band top is the perfect cell's highest level, moved by r²SCAN's step from its k-point to the true top. The gap of 4.10 eV is HSE06's by our DFT code on r²SCAN's structure, plus the 0.03 eV by which relaxing widened it at the cell's k-point.", "A carrier is widely spread in the hybrid. In so small a cell its exchange with itself and the size correction then make its level too deep, so that isn't settled.", "With r²SCAN, VASP also relaxed the states that are stable or nearly so in a larger supercell, of 168 atoms whose images lie 12.8 Å apart, and corrected them likewise. That changed their energies by 0.00 eV at +1 and −0.01 eV at 0. HSE06 wasn't run in that cell, and its energies at those charges are given the same changes.", "As the Fermi level rises through the gap, the defect's charge goes from +1 to 0. (+1/0) isn't settled, and came out 3.91 eV above the valence-band top and 0.19 eV below the conduction-band bottom. No negative state was found to be stable in the gap (but no starting structure put a second electron into the first one's distortion).", "Counting from the valence-band top, the study from r²SCAN's energies, in HSE06's gap of 4.07 eV on r²SCAN's structure, has (+1/0) at 3.90 eV. That study's energy at a charge of 0 isn't plain r²SCAN's, whose self-interaction tends to spread a carrier. The trapped electron's energy is taken from its orbital, as calculated in the same structure without that carrier. Not all of that study's levels are settled.", "At a charge of +1, it has 5 O at 1.91 to 2.28 Å. At a charge of 0, with one unpaired electron and 51% of the atoms' spin on one Nb, it has 5 O at 1.91 to 2.27 Å.", "The defect's own relaxation in HSE06 gained 0.01 eV at +1 and 0.02 eV at 0. At a charge of 0 a carrier has a wide orbital, which in so small a cell gains up to 0.15 eV too much by exchange with itself, so it may be bound that much less.", "The following capture's numbers are only for information, and aren't settled, since its level isn't. At a charge of 0 the defect can capture a hole from the valence-band top, which frees 3.91 eV. The atoms then move, by 1.0 amu^½ Å in mass-weighted distance, and give 0.54 eV to phonons, so the emission peaks at 3.36 eV. Of that relaxation, 0.26 eV is the correction for the cell's size, mostly for the ions' polarisation beyond it. The motion and its forces are only those within the cell. By the forces that set off that motion, the phonons' mean energy is 92 meV, and so the Huang–Rhys factor is 5.9. That makes the band 0.53 eV wide at half its height in the cold, and 0.54 eV at 300 K. The two states' parabolas cross 5.2 eV up, which is the classical barrier to capture without light. Any error in HSE06's gap passes into these energies."]}, "run_times": {"this_property": ["Our DFT code, r²SCAN single point (14 atoms, 60 k-points): 4 s on 4 vCPUs (AMD EPYC).", "Our DFT code, HSE06 single point with band energies (14 atoms, 36 k-points, bands at 7 k-points): 54 s on 16 vCPUs (AMD EPYC).", "Our DFT code, r²SCAN single point with band energies (14 atoms, 120 k-points, bands at 4 k-points): 5 s on 4 vCPUs (AMD EPYC).", "Our DFT code, r²SCAN DFPT Γ-point phonons, permittivity and Born charges with their ground state (14 atoms, 60 k-points, 60-point k-mesh for the density and further k-points of its own for the field's response): 16 s on 16 vCPUs (AMD EPYC).", "pydefect, finite-size charge corrections, 27 runs: 2 to 3 s each on 4 vCPUs, summing to 61 s.", "Its runs, timed or not, include those on the perfect crystal, and the semilocal search for the defect's structures."]}}